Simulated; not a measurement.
{"formula": "RbCrF6", "space_group": "R-3", "property": "orbital make-up of the electronic states", "method": {"name": "r²SCAN+U (U = 1 eV on Cr), with Löwdin's projections of the states", "program": "our DFT code", "known_error": "In our tests on eleven compounds of Cr to Ni, VASP's U, which acts on other orbitals than our DFT code's, gave the d states 1 to 9 points more of the valence edge, in one made the lowest empty state another band's, and moved the d states' centre up by up to 0.4 eV and the anion's p down by up to 0.6 in the five where those were compared, while another choice of orbitals often changes a share by 10 to 60% of itself."}, "notes": ["Our DFT code projects the states on free atoms' orbitals, made orthogonal by Löwdin's method, and our own script averages over energy, so counts and shares are approximate.", "A shell's centre is the mean energy of the middle 80% of its filled states, over all its element's atoms, and its marks are the means around their 10% and 90% points. Its count includes its share of the bonds, so a formally empty shell has one too.", "What a shell has below the lowest energy that is counted, as in the 2s bands of N, O and F, is left out, so its count can be short.", "Energies are from the valence-band top, and states are counted down to −12 eV, or −17 for Rb 4p. A shell may have gaps between its marks, so its centre is a mean and needn't be a level. Weight in a distant band can pull a mark far out, and the centre too.", "The U lowers the filled states of the shell that it acts on and raises the empty ones, so these figures depend on its size.", "The shares of the highest filled and the lowest empty state are means over any states that are degenerate with them. Those within 0.3 eV can differ, since a flatter band nearby can outweigh that state.", "The rest of the states lies in shells that aren't named, such as most elements' outer s, or in no orbital, as between the atoms. Most metals' empty p shells aren't projected on, so their neighbours' counts and shares take in part of that weight.", "These states are calculated without spin–orbit coupling, which would split Rb 4p.", "The remaining notes are on the crystal's structure and ground state.", "In our tests on five chlorides and bromides, the gap in r²SCAN with a U was up to 1.5 eV too narrow. We have tested no fluoride, whose gap may be several eV too narrow.", "r²SCAN+U can choose the wrong magnetic order, or give one to a crystal that really has none."], "caution": "The crystal's structure or ground state is in some doubt; see the notes after the results.", "values": {"filled_shells": {"Rb 4p": {"electrons_per_atom": 6.0, "centre_eV": -7.21, "lower_mark_eV": -7.3, "upper_mark_eV": -6.7}, "Cr 3d": {"electrons_per_atom": 3.6, "centre_eV": -4.45, "lower_mark_eV": -5.3, "upper_mark_eV": -1.0}, "F 2p": {"electrons_per_atom": 5.5, "centre_eV": -2.84, "lower_mark_eV": -4.8, "upper_mark_eV": -1.5}}, "shares_within_0.3_eV_of_the_valence_band_top_percent": {"Cr 3d": 48, "F 2p": 47, "the rest": 5}, "shares_within_0.3_eV_of_the_conduction_band_bottom_percent": {"Cr 3d": 60, "F 2p": 35, "the rest": 5}, "shares_of_the_highest_filled_state_percent": {"F 2p": 48, "Cr 3d": 48, "the rest": 3}, "shares_of_the_lowest_empty_state_percent": {"Cr 3d": 61, "F 2p": 33, "the rest": 6}, "other_spins_edge_below_the_valence_band_top_eV": 1.42, "other_spins_edge_above_the_conduction_band_bottom_eV": 0.9, "top_and_bottom_have_opposite_spins": false}, "structure": {"cell": {"a": 7.46, "c": 7.44}, "sites": [["Rb", "3a", 0, 0, 0], ["Cr", "3b", 0, 0, 0.5], ["F", "18f", 0.0591, 0.2165, 0.6371]], "relaxed_in": "r²SCAN+U (U = 1 eV on Cr)", "starting_structure": "a calculated one from the Materials Project"}, "ground_state": {"method": "r²SCAN+U", "program": "our DFT code", "energy_above_hull_meV_per_atom": 0, "magnetic_order": "ferromagnetic", "kind_of_order_is_decided_in_this_method": false}, "notes_on_the_results": {"notes": ["The highest energy at which Rb 4p holds most of the states is −7.15 eV, and the next band begins 1.75 eV above that.", "The remaining notes are on the crystal's structure and ground state.", "The magnetic order is undecided, since the lowest states are too close to rank with confidence.", "The electrons with a U may settle in several states, and this is the lowest that a search found in this cell."]}, "run_times": {"this_property": ["Our DFT code, r²SCAN+U single point with density of states (8 atoms, 6×6×6 k-mesh, 12×12×12 k-mesh for the density of states, spin-polarised): 21 s on 16 vCPUs (AMD EPYC)."]}}